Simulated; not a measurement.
{"formula": "RbGeB3O7", "space_group": "Pna2_1", "property": "Bader charges", "method": {"name": "r²SCAN, with Bader's analysis of the density", "program": "our DFT code", "known_error": "In our tests on over 100 crystals, our DFT code's and VASP's mean charges of an element differed by 0.01 e in the median, and by about 0.3 e at most, in perchlorates, where our DFT code's match a calculation with all the electrons."}, "notes": ["Sites are numbered by element in the order of the structure's list, and are given only where an element's atoms differ by 0.05 e or more.", "A Bader charge is not an oxidation state: in a salt it's usually smaller, and in an alloy it also counts how the atoms share the space.", "Our own script averages the atoms' charges, and gives any maximum of the density on a bond between two like atoms of a non-metal or metalloid to those atoms.", "The remaining notes are on the crystal's structure and ground state.", "The gap in r²SCAN is typically 20 to 30% too narrow, by our tests."], "structure": {"cell": {"a": 9.402, "b": 9.477, "c": 6.974}, "sites": [["Rb", "4a", 0.0166, 0.1729, 0], ["Ge", "4a", 0.241, 0.6007, 0.0175], ["B", "4a", 0.026, 0.2756, 0.5524], ["B", "4a", 0.1506, 0.4254, 0.3113], ["B", "4a", 0.1763, 0.4829, 0.6427], ["O", "4a", 0.0616, 0.3187, 0.3554], ["O", "4a", 0.0861, 0.1353, 0.5916], ["O", "4a", 0.0846, 0.3799, 0.6922], ["O", "4a", 0.1273, 0.7374, 0.0771], ["O", "4a", 0.1916, 0.4385, 0.1229], ["O", "4a", 0.2037, 0.5151, 0.4503], ["O", "4a", 0.2511, 0.0669, 0.2691]], "relaxed_in": "r²SCAN", "starting_structure": "a measured one from the Crystallography Open Database"}, "values": {"mean_charges_e": {"Rb": 0.91, "Ge": 2.52, "B": 2.43, "O": -1.53}, "charges_of_unlike_sites_e": {"O1": -1.64, "O2": -1.43, "O3": -1.63, "O4": -1.42, "O5": -1.48, "O6": -1.64, "O7": -1.48}, "mean_basin_volumes_Å3": {"Rb": 27.4, "Ge": 7.5, "B": 1.4, "O": 16.3}}, "ground_state": {"method": "r²SCAN", "program": "our DFT code", "energy_above_hull_meV_per_atom": 0, "magnetic_order": "none"}, "run_times": {"this_property": ["Our DFT code, r²SCAN single point with Bader charges (48 atoms, 72 k-points): 46 s on 16 vCPUs (AMD EPYC)."]}}